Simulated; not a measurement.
{"formula": "ScPtSn", "space_group": "P-62c", "property": "Bader charges", "method": {"name": "r²SCAN, with Bader's analysis of the density", "program": "our DFT code", "known_error": "In our tests on over 100 crystals, our DFT code's and VASP's mean charges of an element differed by 0.01 e in the median, and by about 0.3 e at most, in perchlorates, where our DFT code's match a calculation with all the electrons."}, "notes": ["Sites are numbered by element in the order of the structure's list, and are given only where an element's atoms differ by 0.05 e or more.", "A Bader charge is not an oxidation state: in a salt it's usually smaller, and in an alloy it also counts how the atoms share the space.", "Our own script averages the atoms' charges, and gives any maximum of the density on a bond between two like atoms of a non-metal or metalloid to those atoms.", "Electrons between the atoms, as in an electride, count as an atom's unless the density has a maximum there.", "The values leave out spin–orbit coupling.", "The remaining notes are on the crystal's structure and ground state.", "A real form can lie above another if it is made at high pressure or temperature. DFT can also misrank two forms, as r²SCAN puts rutile above anatase, and hcp Co above bcc."], "structure": {"cell": {"a": 7.414, "c": 7.357}, "sites": [["Sc", "6h", 0.0181, 0.4041, 0.25], ["Pt", "2b", 0, 0, 0.25], ["Pt", "4f", "1/3", "2/3", 0.5377], ["Sn", "6g", 0.7264, 0, 0]], "relaxed_in": "r²SCAN", "starting_structure": "a measured one from the Crystallography Open Database"}, "values": {"mean_charges_e": {"Sc": 1.64, "Pt": -1.77, "Sn": 0.14}, "charges_of_unlike_sites_e": {"Pt1": -1.62, "Pt2": -1.85}, "mean_basin_volumes_Å3": {"Sc": 11.2, "Pt": 26.0, "Sn": 21.2}}, "ground_state": {"method": "r²SCAN", "program": "our DFT code", "energy_above_hull_meV_per_atom": 28, "magnetic_order": "none"}, "notes_on_the_results": {"notes": ["The remaining notes are on the crystal's structure and ground state.", "The crystal lies 28 meV per atom above another structure of this formula, one from OQMD in space group F-43m."]}, "run_times": {"this_property": ["Our DFT code, r²SCAN single point with Bader charges (18 atoms, 7×7×7 k-mesh): 25 s on 16 vCPUs (AMD EPYC)."]}}